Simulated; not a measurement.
{"formula": "MgIr6Ga5", "space_group": "Cmmm", "property": "relaxed structure and formation energy", "method": {"name": "r²SCAN", "program": "our DFT code", "known_error": "On alloys and other crystals with few anions or none in our tests, it missed measured formation enthalpies by 0.05 eV per atom and volumes by 1.5% on average. Its competing phases and elements may have used any of our builds. Put on one zero, their energies agreed within 0.13 meV per atom in nine of ten, but about one magnetic run in fifty ended in another state."}, "notes": ["A learned potential took the relaxation's first steps, and DFT finished it. No distortion of lower symmetry was looked for, except any that an order of spins or orbitals brings, so the crystal may be unstable against one.", "The values with spin–orbit coupling rest on a further run, with no atom moved. All the others leave it out. In our tests on six compounds, our DFT code and VASP differed by 0.01 eV per atom on average in the coupling's effect on the formation energy.", "The hull is built from a list of measured and predicted phases of these elements, in the same method. Most of those were relaxed by a learned potential and then loosely by DFT, which in a few left the potential's cell as it was.", "In our tests the cohesive energies of 22 transition metals missed by 0.4 eV per atom on average, and a compound carries its elements' errors in proportion.", "The states at the Fermi level are averaged over about 0.1 eV.", "A label such as Ir1 counts that element's sites, in the structure's order.", "The formation energy is relative to hcp Mg, fcc Ir and α-Ga.", "Our list of phases has no other structure of this formula, so none was compared."], "values": {"formation_energy_eV_per_atom": -0.51, "energy_above_hull_meV_per_atom": 0, "cohesive_energy_eV_per_atom": 5.4, "band_gap_eV": 0.0, "states_at_fermi_level_per_eV_per_atom": 0.12, "unenhanced_sommerfeld_coefficient_mJ_per_K2_per_mol_of_atoms": 0.29, "density_g_per_cm3": 15.23, "volume_Å3_per_atom": 13.87, "magnetic_order": "none", "formation_energy_with_spin_orbit_eV_per_atom": -0.482, "band_gap_with_spin_orbit_eV": 0.0, "states_at_fermi_level_with_spin_orbit_per_eV_per_atom": 0.12, "dimensions_of_bonding": 3, "is_polar": false, "nearest_neighbours_Å": {"Ir–Ga": 2.58, "Mg–Ir": 2.65}, "neighbours": {"Mg": "8 Ir (4 at 2.65 and 4 at 2.66 Å) and 6 Ga (4 at 2.98 and 2 at 3.03 Å)", "Ir1": "6 Ga (4 at 2.59 and 2 at 2.60 Å), 2 Mg at 2.65 Å and 6 Ir (1 at 2.92, 4 at 3.06 and 1 at 3.14 Å)", "Ir2": "7 Ga at 2.58 to 2.65 Å, 1 Mg at 2.66 Å and 6 Ir at 2.96 to 3.06 Å", "Ga1": "8 Ir (4 at 2.59 and 4 at 2.65 Å), 4 Ga at 3.02 Å and 2 Mg at 3.03 Å", "Ga2": "8 Ir (2 at 2.60, 4 at 2.63 and 2 at 2.64 Å), 2 Mg at 2.98 Å and 4 Ga (2 at 3.03 and 2 at 3.12 Å)", "Ga3": "8 Ir (2 at 2.58, 2 at 2.59 and 4 at 2.62 Å) and 6 Ga (2 at 3.02 and 4 at 3.03 Å)"}, "lowest_mixture_of_other_formulas": [{"formula": "MgIr4Ga3", "space_group": "R-3m", "share_of_atoms": 0.667, "formation_energy_eV_per_atom": -0.534, "structure_is_by_analogy": true}, {"formula": "IrGa", "space_group": "C2/m", "share_of_atoms": 0.333, "formation_energy_eV_per_atom": -0.441, "structure_is_by_analogy": true}], "energy_above_that_mixture_meV_per_atom": -7}, "structure": {"cell": {"a": 4.281, "b": 12.844, "c": 6.055}, "sites": [["Mg", "2a", 0, 0, 0], ["Ir", "4l", 0, 0.5, 0.259], ["Ir", "8n", 0, 0.1702, 0.2518], ["Ga", "2d", 0, 0, 0.5], ["Ga", "4i", 0, 0.3382, 0], ["Ga", "4j", 0, 0.3337, 0.5]], "relaxed_in": "r²SCAN", "before_relaxation": {"source": "a calculated one from the Alexandria database", "space_group": "Cmmm", "cell": {"a": 4.331, "b": 12.997, "c": 6.102}, "sites": [["Mg", "2a", 0, 0, 0], ["Ir", "4l", 0, 0.5, 0.259], ["Ir", "8n", 0, 0.1703, 0.2516], ["Ga", "2d", 0, 0, 0.5], ["Ga", "4i", 0, 0.3384, 0], ["Ga", "4j", 0, 0.3337, 0.5]]}}, "notes_on_the_results": {"notes": ["The IrGa in the mixture lies 11 meV per atom below a measured form, which is in space group Pm-3m (COD 1523837).", "The relaxed crystal is itself among the listed phases, one from Alexandria.", "No lower state came from starting with parallel spins."]}, "run_times": {"relaxation_and_ground_state": ["The learned potential PET-MAD, first guess at the structure, which DFT may not use (12 atoms): 11 s on 4 vCPUs (Intel Xeon).", "Our DFT code, r²SCAN single point, 5 runs (12 atoms): from 13 s (192 k-points, light settings) to 33 s (540 k-points) on 4 vCPUs (AMD EPYC), summing to 1.8 min.", "Our DFT code, r²SCAN relaxation, 2 runs (12 atoms, 4 steps): 9 s (216 k-points) and 14 s (540 k-points) on 16 vCPUs (AMD EPYC).", "Our DFT code, r²SCAN single point with band energies (12 atoms, 270 k-points, bands at 238 k-points): 17 s on 16 vCPUs (AMD EPYC).", "Our DFT code, r²SCAN single point with density of states (12 atoms, 144 k-points, 1,152-point k-mesh for the density of states): 16 s on 16 vCPUs (AMD EPYC).", "Our DFT code, r²SCAN+SOC single point with density of states (12 atoms, 144 k-points, 1,152-point k-mesh for the density of states): 50 s on 16 vCPUs (AMD EPYC).", "Together these used 36 vCPU-minutes."]}}